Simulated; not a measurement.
{"material": "A free film of cubic P-43m (the rhombohedral R3m phase before any strain) HfO2 with (111) faces, 2 layers of cations thick, at its crystal's own lattice, bare", "series": ["A free film of HfO2 with faces that come from the fluorite cube's {111}, 2 layers of cations thick, at its crystal's own lattice, bare. What changes is the phase and its face.", "A free film of cubic P-43m (the rhombohedral R3m phase before any strain) HfO2 with (111) faces, at its crystal's own lattice, bare. What changes is the thickness.", "A free film of a compound in the phase cubic P-43m (the rhombohedral R3m phase before any strain) with (111) faces, 2 layers of cations thick, at its crystal's own lattice, bare. What changes is the compound."], "method": "Plane-wave PAW DFT in VASP 6.6.1, with static nuclei and a 600 eV cutoff, on a neutral periodic film of Hf8O16 with 14 Å of vacuum and a dipole correction. It was cut from the crystal's r²SCAN+rVV10 structure (indexed on a cell of 5.063, 5.063 and 5.063 Å at 90.0°, 90.0° and 90.0°), with a face of 7.160 × 7.160 Å at 60.0°. Energies are on a 1×2 k-mesh that is shifted off Γ. Levels are on a 2×2 one with Γ, which can miss a band's edge, and so are HSE06's energies, as differences from r²SCAN+rVV10's. One-shot HSE06 is HSE06's energy and levels on r²SCAN+rVV10's orbitals, without self-consistency. There is no vibrational energy, substrate or electrode. The learned potential PET-MAD, with an electrostatic term of ours, relaxed 482 arrangements of a face on 1 cut between the layers of cations, with the inside held, and then 10 whole films. With its steps, r²SCAN+rVV10 relaxed 4 structures, and this is the lowest. The others ended +0.00, +0.00 and +0.00 eV from it. No larger cell was searched, and no other phase unless the film fell into it. Every atom was free, with no symmetry. The other functionals' values are single points on that structure and on its crystal's. By our own marks, a film keeps its phase if at most a twentieth of its middle layers' bonds break, as few are new, and as vectors they lie within 0.11 Å of the crystal's on average. A bond that moves by over 1.2 Å counts as broken.", "known_errors": ["r²SCAN+rVV10's bare surface energies, as means over Wulff shapes, against 17 measured on oxides, nearly all by calorimetry on powders: 28% off on average (our mark is 25%), and 7 are too large in size; the changes between them are 79% off (mark 50%), and 37 of 49 go the right way. This missed our marks. The measurements disagree too: monoclinic ZrO2 has 3.45 J/m² by its heat of solution (Radha et al., 2009), and 1.93 by that of adsorbing water (Drazin and Castro, 2015).", "r²SCAN+rVV10's shifts of the outer atoms, against 18 from diffraction on TiO2, Al2O3, MgO and ZnO: 64% off on average (our mark is 40%), and 12 are too large in size; 16 of 18 have the right sign. This missed our marks.", "The crystals' ionisation energies in HSE06, one-shot or self-consistent, against 9 from photoemission on oxides and GaN: 7% off on average (our mark is 10%), and 3 are too large in size; the changes between them are 71% off (mark 50%), and 24 of 27 go the right way. This missed our marks.", "A search with twice the effort, from another seed, found a lower form, by over 0.02 J/m², in 0 of 40 bare films that keep their phase. The largest gain was 0.00 J/m², or 0% of their mean surface energy.", "The records give the forms so found, but a film with no such start may have missed as much.", "In PBEsol, Quantum ESPRESSO's energies for each area differ from VASP's by 1.1% on average, in 82 of our bare films.", "On average over the 348 of our bare HfO2 films that had both, one-shot HSE06 differs from self-consistent HSE06 by 0.3% in the energy for each area, +0.05 eV (+0.6%) in the ionisation energy and +0.13 eV (+2.5%) in the gap.", "Another code, our DFT code, with its own PAW files, puts the polar, antipolar and tetragonal crystals' r²SCAN+rVV10 energies over the monoclinic's within 2.1 meV per cation of VASP's, and within 3.5%."], "doubts": ["Some of these results are doubtful; see the notes after them."], "thickness_at_the_crystal's_density_nm": 0.58, "r²SCAN+rVV10_phase": "Of the 32 bonds that its middle has as cut, it has broken 0, and it has made 0 new. As vectors they lie 0.14 Å from the crystal's. The coordination there is 6.8. So it has left its phase, as it was cut.", "energies": {"about": "The film's energy over that of its crystal, for the area of its two faces, so it's their mean.", "excess_energy_J_per_m2": {"r²SCAN+rVV10": 1.413, "r²SCAN": 1.18, "PBEsol": 1.12, "LDA": 1.361, "one-shot HSE06": 1.072, "HSE06": 1.069, "spread_as_percent_of_the_main_value": 24}, "the_compound's_usual_phase": "monoclinic (P2₁/c)", "the_film's_energy_over_that_phase's_crystal_meV_per_cation": {"r²SCAN+rVV10": 1131.3, "r²SCAN": 993.6, "PBEsol": 931.5, "LDA": 1070.5, "one-shot HSE06": 927.3, "HSE06": 924.7}, "its_own_crystal's_part_of_that_meV_per_cation": {"r²SCAN+rVV10": 152.1, "r²SCAN": 176.4, "PBEsol": 155.8, "LDA": 127.7, "one-shot HSE06": 184.8, "HSE06": 183.9}}, "r²SCAN+rVV10_stress": {"about": "The film's stress beyond its crystal's, as the mean of its two faces. It's positive where a face would shrink, and x is along the cell's first axis.", "excess_stress_N_per_m": {"xx": 6.08, "yy": 6.08, "xy": -0.01}}, "levels_eV": {"the_top's_vacuum_over_the_bottom's": {"r²SCAN+rVV10": 0.0, "r²SCAN": 0.0, "PBEsol": 0.0, "LDA": 0.0, "HSE06": 0.0}, "about_the_edges": "Against the vacuum beside each face. The film's own edges are its last filled and first empty levels, wherever in the film they lie.", "the_film's_own_edges": {"r²SCAN+rVV10": {"top": {"ionisation_energy": 7.19, "electron_affinity": 2.18}, "bottom": {"ionisation_energy": 7.19, "electron_affinity": 2.18}, "gap": 5.01}, "one-shot HSE06": {"top": {"ionisation_energy": 7.92, "electron_affinity": 1.63}, "bottom": {"ionisation_energy": 7.92, "electron_affinity": 1.63}, "gap": 6.28}, "HSE06": {"top": {"ionisation_energy": 7.86, "electron_affinity": 1.69}, "bottom": {"ionisation_energy": 7.86, "electron_affinity": 1.7}, "gap": 6.16}}}, "r²SCAN+rVV10_structure": {"about": "Coordinations are Hoppe's effective ones, with their weighted bond lengths. An anion's charge is Bader's, with its hydrogens'. A face's anions are those down to 1.2 Å under its outer layer of cations.", "space_group_within_0.05_A": "P3m1", "its_cut_leaves_two_like_faces": false, "the_crystal": {"coordination": 7.3, "bond_A": 2.161, "bader_charge_e": 2.68, "anions": ["8 O on 4 cations at 2.20 Å, -1.34 e"]}, "layers_of_cations_from_the_top": {"coordination": [6.8, 6.8], "bond_A": [2.174, 2.173], "bader_charge_e": [2.68, 2.68]}, "spacings_between_them_A": [2.816], "their_changes_from_the_crystal's_percent": [-3.7], "each_face's_anions_and_any_foreign_ones_inside": {"top": ["4 O on 3 cations at 2.21 Å, -1.35 e", "4 O on 4 cations at 2.17 Å, -1.32 e"], "bottom": ["4 O on 3 cations at 2.21 Å, -1.35 e", "4 O on 4 cations at 2.17 Å, -1.32 e"]}, "cell_A": [[7.16, 0.0, 0.0], [3.58, 6.201, 0.0], [0.0, 0.0, 18.4]], "fractional_positions": {"O": "0.6678 0.6659 0.6206; 0.6752 0.1636 0.6170; 0.1613 0.1644 0.6167; 0.1622 0.6751 0.6164; 0.3346 0.3326 0.5395; 0.3445 0.8289 0.5350; 0.8266 0.8295 0.5347; 0.8275 0.3445 0.5342; 0.0010 0.9994 0.4661; 0.0102 0.4964 0.4618; 0.4933 0.4973 0.4615; 0.4944 0.0101 0.4610; 0.6675 0.6663 0.3836; 0.6763 0.1630 0.3801; 0.1605 0.1634 0.3798; 0.1611 0.6772 0.3794", "Hf": "0.9996 0.0010 0.5780; 0.9967 0.5020 0.5752; 0.5020 0.5018 0.5750; 0.5016 0.9977 0.5747; 0.3331 0.3342 0.4250; 0.3295 0.8356 0.4222; 0.8353 0.8352 0.4220; 0.8348 0.3311 0.4217"}}, "notes_on_the_results": {"doubts": ["This film has left the phase that it was cut from, so its values are those of what it became, and its energy for each area isn't that phase's surface energy. "]}, "run_times": ["a crystal's r²SCAN+rVV10 relaxation in VASP, with steps from PET-MAD, 6 runs (12 atoms): 264 to 519 s each on 8 vCPUs (AMD EPYC).", "a search of the faces with the learned potential PET-MAD, 2 runs (24 atoms): 164 to 447 s each on 16 vCPUs (AMD EPYC, Intel Xeon).", "a film's r²SCAN+rVV10 relaxation in VASP, with steps from PET-MAD, 5 runs (24 atoms): 629 to 1,158 s each on 8 vCPUs (AMD EPYC, Intel Xeon).", "a film's single points in VASP, in r²SCAN+rVV10, r²SCAN, PBEsol and the LDA, with Bader's charges by critic2 (24 atoms): 372 s on 8 vCPUs (AMD EPYC).", "a film's one-shot HSE06 single point in VASP, after one in r²SCAN+rVV10 (24 atoms): 292 s on 16 vCPUs (Intel Xeon).", "a film's HSE06 single point in VASP, after one in r²SCAN+rVV10 (24 atoms): 1,131 s on 16 vCPUs (AMD EPYC).", "a crystal's single points in VASP, in r²SCAN+rVV10, r²SCAN, PBEsol and the LDA, with Bader's charges by critic2, 2 runs (12 atoms): 249 to 277 s each on 8 vCPUs (AMD EPYC).", "a crystal's one-shot HSE06 single point in VASP, after one in r²SCAN+rVV10, 3 runs (12 atoms): 135 to 213 s each on 8 vCPUs (AMD EPYC).", "a crystal's HSE06 single point in VASP, after one in r²SCAN+rVV10, 3 runs (12 atoms): 583 to 1,253 s each on 32 vCPUs (AMD EPYC).", "a crystal's r²SCAN+rVV10 relaxation in VASP, with steps from PET-MAD, 3 runs (12 to 24 atoms): 415 to 482 s each on 16 vCPUs (AMD EPYC).", "a crystal's single points in VASP, in r²SCAN+rVV10, r²SCAN, PBEsol and the LDA, with Bader's charges by critic2 (12 atoms): 176 s on 16 vCPUs (AMD EPYC)."]}